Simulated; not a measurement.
{"formula": "Na2Ti2Sb2O", "space_group": "I4/mmm", "property": "the elastic constants, and the bulk, shear and Young's moduli, in a hybrid", "method": {"name": "small strains in a hybrid, starting from the crystal as relaxed in r²SCAN0", "program": "dft", "run_in": "r²SCAN0", "by_quantity": ["bulk modulus: r²SCAN0, Hill's mean"], "in_general": "The crystal is strained slightly along each independent direction, in the hybrid that relaxed it and its own magnetic order. Each cell's atoms are relaxed on a coarse k-mesh, and r²SCAN's change of stress on a fine one corrects for that, except in a magnetic or correlated insulator, or where a strain nearly closes r²SCAN's gap. The moduli are Hill's means at 0 K. The DFT code relaxes the crystal and each strained cell's atoms, and gives the stresses. Our own scripts combine them and fit the constants.", "caveats": ["Those differ slightly, which adds to the error of any difference between the runs, and can by itself fail a check."]}, "caution": "Some of these results are doubtful; see the notes after them.", "structure": {"cell": {"a": 4.207, "c": 16.336}, "sites": [["Na", "4e", 0, 0, 0.1803], ["Ti", "4c", 0, 0.5, 0], ["Sb", "4e", 0, 0, 0.3792], ["O", "2a", 0, 0, 0]], "relaxed_in": "r²SCAN0", "starting_structure": "a measured one from the Crystallography Open Database"}, "values": {"bulk_modulus_in_GPa": 57, "shear_modulus_in_GPa": 38, "Young's_modulus_in_GPa": 94}, "notes_on_the_results": {"notes": ["The DFT code strained the relaxed crystal in r²SCAN0. Its largest moment is 0.79 μB. Its stresses are corrected for a coarse k-mesh by runs of r²SCAN. r²SCAN has next to no gap there, so a second coarse mesh checks that correction. With unscreened exchange a metal's shear constants may be further off.", "Elastic constants in GPa (atoms relaxed under strains of about 2%, x along a and y in the plane of a and b): C₁₁ = 140, C₁₂ = 52.6, C₁₃ = 24.9, C₃₃ = 68.0, C₄₄ = 25.7, C₆₆ = 77.6.", "A polycrystal, by Hill's mean: bulk modulus 56.5 GPa, shear modulus 38.3 GPa, Young's modulus 93.8 GPa, Poisson's ratio 0.22.", "With 147 k-points on the coarse mesh in place of 72, the bulk and shear moduli are 56.8 and 38.6 GPa, and single strains' stiffnesses move by up to 4%.", "Held at r²SCAN0's lattice and not its own, and with its atoms relaxed, r²SCAN gives a bulk modulus of 52.9 GPa and a shear modulus of 34.2 GPa."], "on_the_method": {"caveats": ["The DFT code strained the relaxed crystal in r²SCAN0. Its largest moment is 0.79 μB. Its stresses are corrected for a coarse k-mesh by runs of r²SCAN.", "r²SCAN has next to no gap there, so a second coarse mesh checks that correction. With unscreened exchange a metal's shear constants may be further off.", "With 147 k-points on the coarse mesh in place of 72, the bulk and shear moduli are 56.8 and 38.6 GPa, and single strains' stiffnesses move by up to 4%."]}}, "run_times": {"this_calculation": ["r²SCAN relaxation in a fixed cell for the elastic constants, 10 runs (7 atoms, 16×16×16 k-mesh, spin-polarised): from 95 s (4 steps) to 13 min (5 steps) on 16 vCPUs, summing to 52 min.", "r²SCAN0 relaxation in a fixed cell for the elastic constants, 5 runs (7 atoms, 72 k-points, spin-polarised): from 3.2 min (1 step) to 7.5 min (3 steps) on 16 vCPUs, summing to 28 min.", "r²SCAN single point for the elastic constants, 18 runs (7 atoms, spin-polarised): from 8 s (72 k-points) to 19 s (147 k-points) on 4 vCPUs (AMD EPYC), summing to 4.4 min.", "r²SCAN single point for the elastic constants, 10 runs (7 atoms, 16×16×16 k-mesh, spin-polarised): 64 s to 5.1 min each on 16 vCPUs, summing to 25 min.", "r²SCAN0 single point for the elastic constants, 4 runs (7 atoms, 147 k-points, spin-polarised): 3.3 to 8.9 min each on 16 vCPUs (Intel Xeon), summing to 24 min.", "Together these used 35 vCPU-hours."]}}